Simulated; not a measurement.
{"formula": "Cu2CdSiTe2Se2", "space_group": "Fmm2", "property": "point defect", "of": {"defect": "Si vacancy"}, "method": {"name": "r²SCAN+rVV10 supercell at one k-point, searched from several starting structures in PBEsol, corrected for its size, and set against HSE06's band edges", "program": "VASP 6.6.1, with our DFT code for the band edges and the permittivity, and pydefect 0.10.1 for the correction"}, "notes": ["Charges from +2 to −4 were calculated, in a supercell of 48 atoms whose images lie 11.0 Å apart. There, at one mean-value k-point, away from Γ, VASP relaxed 37 defect structures with PBEsol, and then, with r²SCAN+rVV10, the best at each charge that the defect held. A relaxation stops, often at its first step in the second functional, once it is predicted to gain under 4 meV more in the first or 8 meV in the second, and that gain is counted. One that runs out of steps may have up to 50 meV left. The size correction (after Kumagai and Oba) uses a static permittivity of 11.5 to 12.5 by axis.", "The remaining notes are on the crystal's structure and ground state.", "r²SCAN+rVV10 puts Cu's and Ag's filled d levels too high, so such a compound's gap is typically 0.6 to 1.1 eV too narrow, and can close."], "caution": "Some of these results are doubtful; see the notes after them.", "structure": {"cell": {"a": 8.347, "b": 8.419, "c": 11.27}, "sites": [["Cu", "8b", 0.25, 0.25, 0], ["Cd", "4a", 0, 0, 0.2271], ["Si", "4a", 0, 0, 0.7296], ["Te", "8c", 0, 0.2308, 0.8715], ["Se", "8d", 0.2215, 0, 0.6047]], "relaxed_in": "r²SCAN+rVV10", "starting_structure": "a calculated one from the Open Quantum Materials Database"}, "values": {"host_band_gap_eV": 1.18, "stable_charges": null, "transition_levels": [{"charges": "0/-1", "above_valence_band_eV": null, "below_conduction_band_eV": null}, {"charges": "-1/-2", "above_valence_band_eV": null, "below_conduction_band_eV": null}], "formation_energy_with_fermi_level_at_valence_band_top_eV": {"+2": 1.99, "0": null, "-1": null, "-2": null, "-3": 4.42, "-4": 6.22}, "formation_energy_with_fermi_level_in_mid_gap_eV": null, "growth_for_these_energies": {"favours_the_defect": "most", "chemical_potentials_from_elements_at_0_K_eV": {"Si": -0.31}, "in_equilibrium_with": ["the phases into which the crystal would decompose, in its place", "solid CdTe from the Materials Project", "solid Cu₄Si from our own calculations", "solid Cu₇Te₄ from OQMD", "solid SiSe₂ (structure by analogy)", "solid Cd₄SiSe₆ from the Materials Project"]}, "unpaired_electrons": {"-1": 1, "-2": 0}}, "ground_state": {"method": "r²SCAN+rVV10", "program": "our DFT code", "energy_above_hull_meV_per_atom": 32, "magnetic_order": "none"}, "notes_on_the_results": {"notes": ["Aligned by the mean electrostatic potential, HSE06's valence-band top lies 0.47 eV below r²SCAN+rVV10's, and its conduction-band bottom 0.14 eV above r²SCAN+rVV10's, whose gap is 0.57 eV with the supercell's settings. These values leave out spin–orbit coupling, which narrows the ground state's gap by 0.09 eV. Unless it is said below, a deep level stays put while those edges move, so its depth changes by that edge's shift.", "The level (0/−1) isn't given: a further hole may well be held like the one before it, but this method can't show how deeply. At a charge of −1 the hole has a wide orbital made of the band's own states, so that hole's energy is counted from the valence-band top, and moves with it from r²SCAN to HSE06. It isn't clear whether one of its orbitals shifts with a band edge from r²SCAN to HSE06, which leaves its formation energy unsettled.", "At a charge of −2, its 2 nearest Se (at first 2.32 Å away) move about 0.05 Å inwards, and its 2 nearest Te (at first 2.52 Å away) move about 0.25 Å inwards, and two Te have formed a bond of 3.20 Å. At a charge of −1, with one unpaired electron and 40% of the atoms' spin on one Se and two Cu, its 2 nearest Se (at first 2.32 Å away) move about 0.05 Å inwards, and its 2 nearest Te (at first 2.52 Å away) move about 0.25 Å inwards, and two Te have formed a bond of 3.19 Å. At a charge of +2, one Te atom nearby moves 2.0 Å, into the empty site, and then has 2 Se at 2.69 Å and 1 Te at 2.80 Å.", "At a charge of 0 it or the atoms near it can rearrange, but the best such structure that was found misses being stable by 0.71 eV where it comes nearest: one Se atom nearby moves 2.4 Å, into the empty site, and then has 2 Te at 2.65 Å, 1 Se at 2.70 Å and 1 Cd at 3.08 Å.", "These energies put the crystal 32 meV per atom above its competing phases of other formulas, so it is taken as level with them, which narrows the chemical potentials' range or fixes them.", "The following capture's numbers are only for information, and aren't settled, since the energy of one of its two charges isn't. At a charge of −1 the defect can capture an electron from the conduction-band bottom, which frees 0.73 eV. The atoms then move, by 2.0 amu^½ Å in mass-weighted distance, and give 0.07 eV to phonons, so the emission peaks at 0.66 eV. Of that relaxation, 0.03 eV is the correction for the cell's size, mostly for the ions' polarisation beyond it. The motion and its forces are only those within the cell. They relax too little within the cell for the phonons' energy to be told from noise, but by a classical estimate the band is 0.14 eV wide at half its height at 300 K. As it came, that energy is 18 meV, for a Huang–Rhys factor of 3.8, which is only for information. The two states' parabolas cross 1.6 eV up, which is the classical barrier to capture without light. Any error in HSE06's gap passes into these energies.", "At a charge of −2 or above, the vacancy's holes can bond the anions around it in many ways. So further starting structures brought those anions together, or moved one towards the empty site. The most promising new structures, if any, were also relaxed in r²SCAN+rVV10, and count where it finds them clearly lower. A still lower one isn't ruled out. Not every starting structure settled in the search for a distortion that traps a hole at a charge of −2, so a lower state at a charge of −1 may have been missed.", "These further numbers aren't settled. By r²SCAN+rVV10's own states, at +2, +1, 0, −1, −2, −3 and −4, (0/−1) lies 0.45 eV inside the valence band, and (+2/−1) lies 0.25 eV above the valence-band top. A carrier in a wide orbital is counted from its band edge there, and moves with it from r²SCAN to HSE06. The energy of so spread a hole depends on the cell. At its one k-point, the perfect crystal's highest filled level lies 0.20 eV below the valence-band top.", "Whether a charge more positive than 0 is stable isn't known, since that turns on an energy that this method can't give.", "These numbers aren't settled, and are only for information. The charges that came out stable are +2, −1 and −2. With the Fermi level at the valence-band top, the formation energy came out at 2.71 eV or less at a charge of 0, 2.75 eV at −1 and 3.20 eV at −2. A bound isn't a run's energy, but that of the next charge with a weakly bound carrier added. Counted from the valence-band top, the runs put the level (+2/−1) at 0.25 eV and the level (−1/−2) at 0.45 eV. In mid-gap the formation energy came out at 2.02 eV.", "The size correction reaches 3.1 eV, so the energy at a charge of −3 and −4 is less sure. At a charge of +2 it has in effect become Te on Si's site beside a vacancy of Te. No barrier to that change was calculated, so a plain vacancy may persist, with other levels. Only the nearest neighbours are listed, so longer bonds may be left out."], "on_the_method": {"known_error": "This sort of defect wasn't checked systematically, but donors' levels deeper than 0.1 eV were 0.4 eV from measured ones on average, and anion vacancies' 0.6 eV; formation energies were 0.5 eV off for Schottky and Frenkel pairs, nearly all in halides, and a like calculation of neutral oxygen vacancies was 0.8 eV off."}}, "run_times": {"this_property": ["Our DFT code, r²SCAN single point, 2 runs (8 atoms): 12 s (4×4×4 k-mesh) and 23 s (200 k-points) on 4 vCPUs (AMD EPYC).", "Our DFT code, r²SCAN single point with band energies, 4 runs (8 atoms): from 16 s (5×5×5 k-mesh, bands at 4 k-points) to 46 s (128 k-points, bands at 110 k-points) on 4 vCPUs (AMD EPYC), summing to 99 s.", "Our DFT code, HSE06 single point with band energies (8 atoms, 75 k-points, bands at 1 k-point): 63 s on 16 vCPUs (AMD EPYC).", "Our DFT code, r²SCAN DFPT Γ-point phonons, permittivity and Born charges with their ground state (8 atoms, 200 k-points, further k-points of its own for the field's response): 97 s on 16 vCPUs (AMD EPYC).", "pydefect, finite-size charge corrections, 38 runs: 1 to 3 s each on 4 vCPUs (AMD EPYC), summing to 79 s.", "Its runs, timed or not, include those on the perfect crystal, and any on an element, but not those behind its hull of competing phases."]}}